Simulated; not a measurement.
{"formula": "Cu6FeGeSe8", "space_group": "F-43m", "property": "relaxed structure and formation energy", "method": {"name": "r²SCAN", "program": "dft", "known_error": "On magnetic metals in our tests, it missed measured formation enthalpies by 0.08 eV per atom and volumes by 2% on average. Its competing phases and elements may have used any of our builds. Put on one zero, their energies agreed within 0.13 meV per atom in nine of ten, but about one magnetic run in fifty ended in another state."}, "notes": ["A learned potential took the relaxation's first steps, and DFT finished it. No distortion of lower symmetry was looked for, except any that an order of spins or orbitals brings, so the crystal may be unstable against one.", "The hull is built from a list of measured and predicted phases of these elements, in the same method. Most of those were relaxed by a learned potential and then loosely by DFT, which in a few left the potential's cell as it was.", "In our tests the cohesive energies of 22 transition metals missed by 0.4 eV per atom on average, and a compound carries its elements' errors in proportion.", "The states at the Fermi level are averaged over about 0.1 eV.", "A label such as Se1 counts that element's sites, in the structure's order.", "Our list of phases has no other structure of this formula, so none was compared.", "Without a U, r²SCAN can turn an insulating sulfide or selenide with moments into a metal, as r²SCAN did GaV₄S₈ in our tests, though most such metals had no gap in HSE06 either.", "r²SCAN can give a metal moments that are too large, or that the real one lacks, and can choose the wrong order."], "values": {"formation_energy_eV_per_atom": -0.286, "energy_above_hull_meV_per_atom": 18, "cohesive_energy_eV_per_atom": 3.54, "band_gap_eV": 0.0, "states_at_fermi_level_per_eV_per_atom": 0.65, "unenhanced_sommerfeld_coefficient_mJ_per_K2_per_mol_of_atoms": 1.53, "density_g_per_cm3": 5.68, "volume_Å3_per_atom": 20.86, "magnetic_order": "ferromagnetic", "kind_of_order_is_decided_in_this_method": true, "net_moment_μB_per_formula_unit": 2.41, "dimensions_of_bonding": 3, "is_polar": false, "nearest_neighbours_Å": {"Fe–Se": 2.36, "Cu–Se": 2.37, "Ge–Se": 2.41}, "neighbours": {"Cu": "4 Se (2 at 2.37 and 2 at 2.40 Å) [CuSe₄ tetrahedron]", "Fe": "4 Se at 2.36 Å [FeSe₄ tetrahedron]", "Ge": "4 Se at 2.41 Å [GeSe₄ tetrahedron]", "Se1": "1 Fe at 2.36 Å and 3 Cu at 2.37 Å", "Se2": "3 Cu at 2.40 Å and 1 Ge at 2.41 Å"}, "shortest_distances_of_other_pairs_Å": {"Cu–Cu": 3.83, "Cu–Fe": 3.89, "Cu–Ge": 3.89}, "lowest_mixture_of_other_formulas": [{"formula": "Cu3GeSe4", "space_group": "I-42m", "share_of_atoms": 0.5, "formation_energy_eV_per_atom": -0.312, "structure_is_from": "OQMD"}, {"formula": "CuSe", "space_group": "P-3m1", "share_of_atoms": 0.25, "formation_energy_eV_per_atom": -0.203, "structure_is_from": "our own calculations"}, {"formula": "CuFeSe2", "space_group": "P-42m", "share_of_atoms": 0.25, "formation_energy_eV_per_atom": -0.389, "structure_is_from": "our own calculations"}], "energy_above_that_mixture_meV_per_atom": 18}, "structure": {"cell": {"a": 11.012}, "sites": [["Cu", "24f", 0.2462, 0, 0], ["Fe", "4c", 0.25, 0.25, 0.25], ["Ge", "4d", 0.75, 0.75, 0.75], ["Se", "16e", 0.126, 0.126, 0.126], ["Se", "16e", 0.6237, 0.6237, 0.6237]], "relaxed_in": "r²SCAN", "before_relaxation": {"source": "a calculated one, made by putting other elements into a structure from the Materials Project or the Crystallography Open Database and relaxing it with the learned potential PET-OMat", "space_group": "F-43m", "cell": {"a": 11.095}, "sites": [["Cu", "24f", 0.2462, 0, 0], ["Fe", "4c", 0.25, 0.25, 0.25], ["Ge", "4d", 0.75, 0.75, 0.75], ["Se", "16e", 0.1271, 0.1271, 0.1271], ["Se", "16e", 0.623, 0.623, 0.623]]}}, "notes_on_the_results": {"notes": ["Through its 4 Se, Cu shares corners with 8 Cu (Cu–Se–Cu 108 to 111°), 2 Fe and 2 Ge. Through its 4 Se, Fe shares corners with 12 Cu. Through its 4 Se, Ge shares corners with 12 Cu.", "The formation energy is relative to fcc Cu, ferromagnetic bcc Fe, diamond Ge and trigonal Se."]}, "run_times": {"relaxation_and_ground_state": ["The learned potential PET-OMat, first guess at the structure, which DFT may not use (16 atoms): 14 s on 4 vCPUs (Intel Xeon).", "r²SCAN single point, 13 runs: from 14 s (16 atoms, 4×4×4 k-mesh, spin-polarised, light settings) to 7.7 min (64 atoms, 64 k-points, spin-polarised, light settings) on 4 vCPUs, summing to 17 min.", "r²SCAN single point, 4 runs (spin-polarised): from 30 s (32 atoms, 64 k-points, light settings) to 4.7 min (64 atoms, 256 k-points) on 16 vCPUs (AMD EPYC), summing to 8.1 min.", "r²SCAN relaxation, 2 runs (16 atoms, spin-polarised): 29 s (5×5×5 k-mesh, 5 steps) and 69 s (9×9×9 k-mesh, 3 steps) on 16 vCPUs (AMD EPYC).", "r²SCAN relaxation, 2 runs (spin-polarised): 5 s (32 atoms, 64 k-points, 4 steps) and 6 s (16 atoms, 5×5×5 k-mesh, 6 steps) on one H100 GPU.", "r²SCAN relaxation (32 atoms, 64 k-points, spin-polarised, 4 steps): 12 min on 16 vCPUs (AMD EPYC).", "r²SCAN single point, 2 runs (32 atoms, 256 k-points, spin-polarised): 5.5 to 12 min each on 32 vCPUs.", "r²SCAN single point with band energies, 2 runs (16 atoms, 1,024 k-points, spin-polarised): 46 s (bands at 19 k-points) and 91 s (bands at 47 k-points) on 16 vCPUs.", "Together these used 17 vCPU-hours and 11 s of an H100."]}}